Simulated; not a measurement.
{"formula": "Hf3Mo2Au", "space_group": "P4/mmm", "property": "optical response and colour of a metal", "method": {"name": "r²SCAN", "program": "dft", "known_error": "In our tests on 21 metals, its reflectance near 633 nm missed the measured one by 4 percentage points in the median, but by 19 to 28 in copper, TiN and AuAl₂, and in an earlier test by 38 in VN."}, "notes": ["The spectrum is that of independent particles, without local fields or spin–orbit coupling. The free electrons' damping isn't calculated, but taken as 0.1 eV. The transitions between bands are smeared by 0.1 eV, and their lifetimes, which would smooth peaks and dips, are left out.", "A reflectance is a flat surface's at normal incidence, and the colour is that of its mirror reflection in daylight. They and ε are means over polarisations. The film is free-standing and has that mean ε, and the sunlight is AM1.5G. The sphere is far smaller than the wavelength, and a value for a range is a mean over photon energy. The dip is the lowest clear local minimum from 390 to 750 nm, and its place is only rough.", "The lowest plasmon is taken as the first energy at which ε₁ rises through zero with an ε₂ under 2, or under 5 if that zero is sharp. The strongest peak of energy loss can lie far higher. Over 8 eV ε₁ often grazes zero, so the plasmon can be many eV wide, and another zero could have counted. Its energy hasn't been tested against measurement."], "values": {"unscreened_plasma_energy_of_free_electrons_eV": 4.74, "least_unscreened_plasma_energy_over_polarisations_eV": 3.57, "polarisation_of_plasmon_and_onset": "across c", "lowest_plasmon_eV": 13.35, "interband_onset_eV": null, "reflectance_percent": {"450 nm": 44, "550 nm": 43, "633 nm": 53, "650 nm": 54}, "permittivity_at_633_nm": {"ε1": -3.2, "ε2": 14}, "dip_in_reflectance": {"wavelength_nm": 500, "reflectance_percent": 41}, "interband_ε2": {"0.5 eV": 84, "0.75 eV": 61, "1 eV": 49, "1.25 eV": 33, "1.5 eV": 23, "2 eV": 14, "3 eV": 18, "5 eV": 11}, "plasmonic_quality_−ε1/ε2_at_633_nm": 0.22, "colour_CIELAB": {"L*": 73, "a*": 7, "b*": 1, "C*": 7}, "sunlight_absorbed_by_an_opaque_piece_percent": 39, "daylight_through_a_10_nm_film_percent": 33, "width_of_hyperbolic_range_eV": 0.0, "absorption_of_a_small_sphere_in_water_um2_per_um3": {"400 to 700 nm": 14, "700 to 1350 nm": 4.9}, "mean_interband_ε2_from_800_to_2500_nm": 48}, "structure": {"cell": {"a": 3.361, "c": 9.851}, "sites": [["Hf", "1a", 0, 0, 0], ["Hf", "2g", 0, 0, 0.3214], ["Mo", "2h", 0.5, 0.5, 0.1699], ["Au", "1d", 0.5, 0.5, 0.5]], "relaxed_in": "r²SCAN", "starting_structure": "a calculated one from the Alexandria database"}, "ground_state": {"method": "r²SCAN", "program": "dft", "energy_above_hull_meV_per_atom": 70, "magnetic_order": "none"}, "notes_on_the_results": {"notes": ["The free electrons' plasma energy is 4.74 eV (5.2 across c and 3.6 along c). The plasmon is given for light polarised across c, where the crystal conducts best. That polarisation's ε₁ first rises through zero at 2.23 eV, but with an ε₂ of 11 that is too damped to count as a plasmon. The lowest zero that is sharp, or has little loss, is the plasmon at 13.35 eV.", "Up to 8 eV, the mean ε₂ of the transitions between bands has local peaks of 20 at 3.3 eV and 11 at 6.1 eV. For light polarised across c, the ε₂ of the transitions between bands is already over 1 at 0.3 eV, the lowest energy that is looked at, so no onset is given. A clear window, in which it stays under 1 just above the plasmon, is looked for only where the plasmon lies under 5 eV.", "At 633 nm, by axis, ε is −5.0 + 15i across c and 0.49 + 12i along c. Depending on the polarisation, it reflects 57% across c and 45% along c, a contrast of 12 points.", "Between 0.5 and 5 eV, a small sphere of it in water absorbs with its most prominent peak at 2.20 eV, where its cross-section for each volume is 17 μm² per μm³ and ε is −0.79 + 12i for the polarisation that absorbs most. By 5 eV that cross-section has risen further, to 50. The sphere's plasmon needs ε₁ near −3.5 and a small ε₂.", "From 3.42 eV to 3.96 eV, ε₁ is negative for one polarisation and positive for another, and that is the widest of several such stretches. But to count as hyperbolic it has to be larger in size than ε₂ in both, and no such range is 0.05 eV wide. Within that stretch it comes nearest at 3.84 eV, where ε is −1.3 + 15i across c and 1.1 + 17i along c."]}, "run_times": {"this_property": ["r²SCAN single point with independent-particle optics (6 atoms, 486 k-points, 123 bands, k·p interpolation between the k-points): 76 s on 4 vCPUs (AMD EPYC)."]}}